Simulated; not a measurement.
{"formula": "ZnAlPSe", "space_group": "R3m", "property": "point defect", "of": {"defect": "Se vacancy"}, "method": {"name": "DD-RSH-CAM supercell at one k-point, with the atoms held where r²SCAN left them after a search in PBEsol, and corrected for its size", "program": "VASP 6.6.1, with our DFT code for the band gap and the permittivities, and pydefect 0.10.1 for the correction", "known_error": "Seven anion vacancies' levels were 0.2 eV from measured ones on average."}, "notes": ["Charges from +2 to −4 were calculated, in a supercell of 48 atoms whose images lie 10.4 Å apart. There, at one mean-value k-point, away from Γ, VASP relaxed 19 defect structures with PBEsol, and then, with r²SCAN, the best at each charge that the defect held. A relaxation stops, often at its first step in the second functional, once it is predicted to gain under 4 meV more in the first or 8 meV in the second, and that gain is counted. One that runs out of steps may have up to 50 meV left. The size correction (after Kumagai and Oba) uses a static permittivity of 9.4 to 9.6 by axis.", "Only the nearest neighbours are listed, so longer bonds may be left out.", "The remaining notes are on the crystal's structure and ground state.", "The gap in r²SCAN is typically 20 to 30% too narrow, by our tests."], "caution": "Some of these results are doubtful; see the notes after them.", "structure": {"cell": {"a": 3.924, "c": 19.337}, "sites": [["Zn", "3a", 0, 0, 0], ["Al", "3a", 0, 0, 0.4908], ["P", "3a", 0, 0, 0.1207], ["Se", "3a", 0, 0, 0.617]], "relaxed_in": "r²SCAN", "starting_structure": "a calculated one, made by putting other elements into a structure from the Materials Project or the Crystallography Open Database and relaxing it with the learned potential PET-OMat"}, "values": {"host_band_gap_eV": 3.22, "stable_charges": [2, 0, -1, -2], "further_charges_may_be_stable": true, "transition_levels": [{"charges": "+2/0", "above_valence_band_eV": 1.35, "below_conduction_band_eV": 1.87}, {"charges": "0/-1", "above_valence_band_eV": 2.67, "below_conduction_band_eV": 0.55}, {"charges": "-1/-2", "above_valence_band_eV": 2.72, "below_conduction_band_eV": 0.49}]}, "ground_state": {"method": "r²SCAN", "program": "our DFT code", "energy_above_hull_meV_per_atom": 9, "magnetic_order": "none"}, "notes_on_the_results": {"notes": ["VASP then ran DD-RSH-CAM on six of the defect's structures and on the perfect cell, with the atoms held. Those are the states that were stable in r²SCAN or might become so, and the hybrid hasn't tested any other charge. The valence-band top is the perfect cell's highest level, moved by r²SCAN's step from its k-point to the true top, and the gap of 3.2 eV is DD-RSH-CAM's by our DFT code. DD-RSH-CAM's share of exact exchange falls from 100% at short range to 15% at long range, which is the inverse of the crystal's electronic permittivity, and is half way between at 0.4 Å.", "As the Fermi level rises through the gap, the defect's charge goes from +2 to 0, then −1, then −2. (+2/0) lies 1.35 eV above the valence-band top and 1.87 eV below the conduction-band bottom. It takes more than one electron at once (negative U), and there the charge +1 lies 0.25 eV higher. (0/−1) lies 2.67 eV above the valence-band top and 0.55 eV below the conduction-band bottom. (−1/−2) lies 2.72 eV above the valence-band top and 0.49 eV below the conduction-band bottom.", "Counting from the valence-band top, the study from r²SCAN's energies, in HSE06's gap of 2.9 eV, has (+2/0) at 1.21 eV; (0/−1) at 2.33 eV; (−1/−2) at 2.35 eV. That puts (+2/0) 1.70 eV, (0/−1) 0.58 eV and (−1/−2) 0.56 eV below HSE06's conduction-band bottom.", "At a charge of +2, its nearest Al (at first 2.44 Å away) moves about 0.5 Å outwards, and its 3 nearest Zn (at first 2.46 Å away) move about 0.45 Å outwards. At a charge of 0, its nearest Al (at first 2.44 Å away) moves about 0.15 Å outwards, and its 3 nearest Zn (at first 2.46 Å away) move by 0.4 to 0.6 Å inwards. At a charge of −1, with one unpaired electron and 56% of the atoms' spin on three Zn and one Al, its nearest Al (at first 2.44 Å away) moves about 0.25 Å inwards, and its 3 nearest Zn (at first 2.46 Å away) move by 0.4 to 0.7 Å inwards. At a charge of −2, one Zn atom nearby moves 1.0 Å towards the site, and then has 2 Se at 2.62 to 2.68 Å, 1 Al at 2.66 Å, 1 P at 2.80 Å and 1 Zn at 3.06 Å, while 2 other Zn atoms move 0.7 to 0.8 Å towards the site.", "The study in r²SCAN has these doubts, which the hybrid hasn't tested. With the Fermi level at the conduction-band bottom, P on Se's site and a distant vacancy of P together cost 0.8 eV less, so there this vacancy may turn into such a pair.", "The charge −1 is stable by only 0.03 eV, which is within this method's error, so it may not be stable at all."]}, "run_times": {"this_property": ["Our DFT code, r²SCAN DFPT permittivity and Born charges with their ground state (4 atoms, 196 k-points, further k-points of its own for the field's response): 23 s on 4 vCPUs (AMD EPYC).", "Our DFT code, RPA@r²SCAN dielectric matrix at one q-point with its ground state (4 atoms, 4 k-points, 772 empty bands, 150 eV screening cutoff): 8 s on 4 vCPUs (AMD EPYC).", "Our DFT code, DD-RSH-CAM single point (4 atoms, 108 k-points): 16 s on 16 vCPUs (AMD EPYC).", "Our DFT code, r²SCAN single point (4 atoms, 108 k-points): 4 s on 4 vCPUs (Intel Xeon 6975P-C).", "Our DFT code, HSE06 single point (4 atoms, 108 k-points): 13 s on 16 vCPUs (AMD EPYC).", "Our DFT code, r²SCAN single point with band energies (4 atoms, 256 k-points, bands at 4 k-points): 7 s on 4 vCPUs (AMD EPYC).", "Our DFT code, r²SCAN DFPT Γ-point phonons, permittivity and Born charges with their ground state (4 atoms, 196 k-points, further k-points of its own for the field's response): 34 s on 4 vCPUs (AMD EPYC).", "pydefect, finite-size charge corrections, 27 runs: 2 to 3 s each on 4 vCPUs (AMD EPYC), summing to 60 s.", "Its runs, timed or not, include those on the perfect crystal, and the semilocal search for the defect's structures."]}}